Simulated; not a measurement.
{"formula": "LiRh", "space_group": "P-6m2", "property": "phonon-limited electrical resistivity", "method": {"name": "An attempt at harmonic phonons and their coupling to the electrons by linear response in r²SCAN, without spin–orbit coupling, and then at the Boltzmann equation, whose result our own script scales to the converged plasma energy", "program": "dft", "known_error": "In our tests it gave 0.35 to 1.6 times the measured resistivities of 37 compounds, and typically 0.85 times."}, "notes": ["Spin fluctuations are left out, and if they are strong here they would add to the resistivity."], "caution": "Some of these results are doubtful; see the notes after them.", "values": {"resistivity_300K_microohm_cm": null}, "structure": {"cell": {"a": 2.646, "c": 4.328}, "sites": [["Li", "1a", 0, 0, 0], ["Rh", "1d", "1/3", "2/3", 0.5]], "relaxed_in": "r²SCAN", "starting_structure": "a calculated one from the Materials Project"}, "ground_state": {"method": "r²SCAN", "program": "dft", "energy_above_hull_meV_per_atom": 0, "magnetic_order": "antiferromagnetic", "kind_of_order_is_decided_in_this_method": false}, "notes_on_the_results": {"notes": ["No value is given. The ground state has moments, which a run in PBEsol didn't keep, and this calculation is of the crystal without them.", "The run's numbers follow all the same. They may be far off.", "The DFT code relaxed the crystal again in r²SCAN, where its volume is 0.3% smaller. Linear response gave its harmonic phonons and their coupling to the electrons, on a mesh that stands for a supercell 13 Å wide. The electrons' smearing of 0.4 eV, with which the phonons were calculated, can hide a weak charge-density wave. For the sums over the Fermi surface, the phonons and their coupling were interpolated onto a much denser mesh.", "By the Boltzmann equation, phonons give a perfect crystal 9.65 μΩ cm at 300 K, as the inverse of its mean conductivity. It is 6.46 in the plane of a and b, and 801 along c.", "Carriers, in r²SCAN: a plasma energy of 7.28 eV, 0.76 states per eV per atom at the Fermi level, and a root mean square speed of 0.59 × 10⁶ m/s. The plasma energy is a root mean square over directions. It is 8.91 in the plane of a and b, and 0.693 along c.", "Scattering: λ = 0.35, and λ_tr = 0.56 with each collision counted by how much it turns the current. Half of λ_tr comes from phonons under 16.9 meV. The lifetime, by Drude's formula, is 9.56 fs.", "In μΩ cm, the resistivity is 1207 λ_tr over the square of the plasma energy in eV, times 0.96 for how fully 300 K excites the phonons, and times 0.79 for the rest: the current favours the states that scatter least, and the bands change within kT of the Fermi level. With only the temperature and the phonons' excitation changed, as in Ziman's formula, it rises by 0.362% per K at 300 K, and falls to 1.48 μΩ cm at 77 K, where that formula errs high. Half of the resistivity at 77 K comes from phonons under 15.5 meV.", "The mean free path, weighted by the current, is 10.5 nm. A square wire 8 nm wide along a, the best of three directions at right angles, would have 9.91 μΩ cm, if its walls scatter every electron diffusely. Wires in other directions may differ: in our two tests on cubic metals, they gave up to 7% more in NiAl, and about twice as much in ReO₃.", "By Drude's formula, the resistivity is scaled from the plasma energy on the Fermi surface's mesh to the converged one. The mean free path isn't scaled, and its change with the mesh isn't given. With an eighth of the points on the mesh for the Fermi surface, the resistivity comes out within 1%, and the wire's differs by 1%. The full mesh's density of states is within 3% of the converged one. The phonons' own mesh wasn't refined. The phonons were calculated directly at none of the wavevectors that would double the primitive cell, so an instability there could be missed.", "The remaining notes are on the crystal's structure and ground state.", "The magnetic order is undecided, since the lowest states are too close to rank with confidence. DFT often gives a metal weak moments that the real one lacks, so this one's may not be real.", "The ground state leaves out spin–orbit coupling, which is strong on Rh, and can change or remove the moments, and with them the order and any gap."]}, "run_times": {"this_property": ["r²SCAN single point (2 atoms, 486 k-points): 3 s on 4 vCPUs (AMD EPYC).", "r²SCAN relaxation, 2 runs (2 atoms): 11 s (4,332 k-points, 7 steps) and 13 s (9,375 k-points, 4 steps) on 4 vCPUs.", "r²SCAN DFPT electron–phonon coupling with its ground state, Boltzmann resistivity and Eliashberg equations (2 atoms, 2,025 k-points, 75-point q-mesh, 38,400-point fine k- and q-mesh): 4.2 min on 16 vCPUs (AMD EPYC).", "Together these used 70 vCPU-minutes."]}}